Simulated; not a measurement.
{"formula": "BaSnSb2", "space_group": "I4/mcm", "property": "optical response and colour of a metal", "method": {"name": "r²SCAN+rVV10", "program": "dft", "known_error": "In our tests on 21 metals, its reflectance near 633 nm missed the measured one by 4 percentage points in the median, but by 19 to 28 in copper, TiN and AuAl₂, and in an earlier test by 38 in VN."}, "notes": ["The spectrum is that of independent particles, without local fields or spin–orbit coupling. The free electrons' damping isn't calculated, but taken as 0.1 eV. The transitions between bands are smeared by 0.1 eV, and their lifetimes, which would smooth peaks and dips, are left out.", "A reflectance is a flat surface's at normal incidence, and the colour is that of its mirror reflection in daylight. They and ε are means over polarisations. The film is free-standing and has that mean ε, and the sunlight is AM1.5G. The sphere is far smaller than the wavelength, and a value for a range is a mean over photon energy.", "The lowest plasmon is taken as the first energy at which ε₁ rises through zero with an ε₂ under 2, or under 5 if that zero is sharp. The strongest peak of energy loss can lie far higher. Over 8 eV ε₁ often grazes zero, so the plasmon can be many eV wide, and another zero could have counted. Its energy hasn't been tested against measurement."], "structure": {"cell": {"a": 8.455, "c": 7.487}, "sites": [["Ba", "4a", 0, 0, 0.25], ["Sn", "4b", 0, 0.5, 0.25], ["Sb", "8h", 0.1828, 0.6828, 0]], "relaxed_in": "r²SCAN+rVV10", "starting_structure": "a calculated one from the Alexandria database"}, "values": {"unscreened_plasma_energy_of_free_electrons_eV": 1.55, "least_unscreened_plasma_energy_over_polarisations_eV": 1.44, "polarisation_of_plasmon_and_onset": "along c", "lowest_plasmon_eV": 11.64, "interband_onset_eV": 0.79, "reflectance_percent": {"450 nm": 46, "550 nm": 45, "633 nm": 46, "650 nm": 46}, "permittivity_at_633_nm": {"ε1": 18, "ε2": 18}, "interband_ε2": {"0.5 eV": 1.1, "0.75 eV": 1.4, "1 eV": 3.9, "1.25 eV": 6.1, "1.5 eV": 8.4, "2 eV": 19, "3 eV": 15, "5 eV": 6.9}, "colour_CIELAB": {"L*": 73, "a*": 2, "b*": -1, "C*": 2}, "sunlight_absorbed_by_an_opaque_piece_percent": 58, "daylight_through_a_10_nm_film_percent": 24, "width_of_hyperbolic_range_eV": 0.0, "absorption_of_a_small_sphere_in_water_um2_per_um3": {"400 to 700 nm": 8.5, "700 to 1350 nm": 2.0}, "mean_interband_ε2_from_800_to_2500_nm": 4.2}, "ground_state": {"method": "r²SCAN+rVV10", "program": "dft", "energy_above_hull_meV_per_atom": 7, "magnetic_order": "none"}, "notes_on_the_results": {"notes": ["The free electrons' plasma energy is 1.55 eV (1.4 across c and 1.7 along c). The plasmon is given for light polarised along c, where the crystal conducts best. That polarisation's ε₁ first rises through zero at 0.37 eV, but with an ε₂ of 5.8 that is too damped to count as a plasmon. The lowest zero that is sharp, or has little loss, is the plasmon at 11.64 eV.", "Up to 8 eV, the mean ε₂ of the transitions between bands has local peaks of 18 at 2.1 eV and 19 at 3.4 eV. For light polarised along c, the ε₂ of the transitions between bands first reaches 1 at 0.79 eV. A clear window, in which it stays under 1 just above the plasmon, is looked for only where the plasmon lies under 5 eV.", "At 633 nm, by axis, ε is 14 + 12i across c and 26 + 32i along c. Depending on the polarisation, it reflects 41% across c and 57% along c, a contrast of 16 points.", "The absorption of a small sphere of it in water has no strong, clear peak between 0.5 and 5 eV, but rises to 74 μm² per μm³ by 5 eV. The sphere's plasmon needs ε₁ near −3.5 and a small ε₂.", "From 3.39 eV to 4.09 eV, ε₁ is negative for one polarisation and positive for another, and that is the widest of several such stretches. But to count as hyperbolic it has to be larger in size than ε₂ in both, and no such range is 0.05 eV wide. Within that stretch it comes nearest at 3.54 eV, where ε is 5.2 + 18i across c and −6.1 + 22i along c."]}, "run_times": {"this_property": ["r²SCAN+rVV10 single point with independent-particle optics (8 atoms, 6×6×6 k-mesh, 82 empty bands, k·p interpolation between the k-points): 21 min on 4 vCPUs (AMD EPYC)."]}}